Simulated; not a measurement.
{"material": "amorphous Al₄₇Hf₂₀Zr₁₉Si₁₄ oxide", "nominal_atomic_percent": {"Al": 17.0, "Hf": 7.23, "O": 63.83, "Si": 5.06, "Zr": 6.87}, "how_its_cells_were_made": "The learned potential PET-MAD-S 1.6 cooled 6 melts of about 100 atoms (starting temperature 3100 to 3500 K) at 67 to 77 K/ps, with its pressure corrected to DFT's, to 45% of their starting temperature, and then to 300 K in a few ps. VASP, in r²SCAN+rVV10 without spin, then relaxed each glass's atoms and volume at 0 K. Springs kept the hot anions from pairing. So fast a quench leaves more disorder than a real glass has, and the composition may really crystallise or unmix.", "cell": "Number 2 of 6. One cell's values scatter about the glass's.", "atoms_in_the_cell": {"Al": 18, "Hf": 7, "O": 65, "Si": 5, "Zr": 7}, "structure": {"method": "A learned potential's quench, last relaxed in r²SCAN+rVV10 by our DFT code.", "cubic_cell_side_angstrom": 10.705, "positions_angstrom": {"Al": [[10.16, 5.85, 2.78], [2.87, 5.58, 0.12], [5.32, 9.92, 2.38], [0.58, 8.34, 4.93], [7.68, 5.17, 6.95], [1.58, 2.88, 10.26], [2.64, 0.98, 1.85], [4.91, 7.87, 6.02], [0.07, 10.51, 2.38], [9.78, 9.24, 10.44], [1.96, 8.12, 9.6], [7.63, 1.52, 2.57], [1.14, 2.2, 4.46], [6.19, 6.01, 3.99], [7.94, 4.19, 1.47], [3.21, 0.29, 9.46], [6.36, 10.04, 10.14], [5.89, 3.0, 4.95]], "Hf": [[2.45, 10.15, 6.62], [5.31, 1.94, 0.53], [9.04, 1.5, 10.44], [6.04, 10.49, 5.48], [3.67, 4.23, 2.69], [10.45, 3.18, 7.86], [8.81, 3.9, 4.7]], "O": [[10.03, 10.68, 0.77], [7.01, 1.03, 10.33], [8.93, 7.75, 0.04], [8.88, 0.35, 2.94], [2.31, 1.25, 10.7], [0.94, 3.41, 6.07], [10.56, 9.96, 4.23], [8.96, 8.95, 7.34], [7.25, 3.28, 6.16], [5.31, 1.38, 4.73], [2.84, 5.07, 6.63], [2.29, 8.62, 4.52], [8.58, 4.96, 2.9], [8.12, 6.74, 7.69], [8.97, 10.42, 9.39], [3.18, 1.04, 7.87], [2.03, 4.14, 0.63], [10.14, 5.88, 9.15], [6.57, 8.44, 6.33], [0.22, 7.23, 3.53], [1.15, 1.26, 2.79], [0.39, 6.71, 5.97], [5.05, 2.96, 9.51], [4.89, 6.88, 4.67], [6.46, 9.17, 1.01], [1.19, 9.31, 1.8], [6.13, 0.86, 2.05], [2.57, 5.9, 3.22], [9.34, 4.46, 6.72], [10.47, 1.29, 7.3], [6.63, 4.67, 8.3], [5.85, 6.95, 10.54], [3.79, 2.34, 1.87], [1.86, 6.87, 8.31], [4.32, 5.22, 1.06], [10.02, 1.93, 4.65], [8.58, 2.52, 1.41], [5.32, 4.34, 3.85], [4.73, 0.11, 10.27], [4.28, 9.56, 6.1], [4.81, 3.1, 6.56], [10.56, 2.72, 9.98], [6.65, 0.67, 7.39], [6.15, 9.53, 3.83], [3.73, 5.36, 9.24], [6.77, 8.95, 8.87], [4.55, 8.09, 2.01], [10.37, 5.79, 1.08], [7.43, 2.72, 3.8], [0.77, 9.08, 6.62], [6.31, 3.65, 1.01], [2.11, 1.13, 5.55], [2.4, 7.25, 0.35], [0.3, 8.58, 9.4], [3.59, 10.32, 2.33], [2.7, 9.48, 8.8], [6.66, 6.63, 2.39], [4.35, 7.11, 7.45], [7.48, 5.56, 5.17], [8.07, 5.19, 0.02], [8.47, 2.33, 8.52], [10.68, 4.56, 3.95], [2.46, 3.43, 4.17], [1.77, 3.26, 8.52], [8.24, 0.1, 5.48]], "Si": [[9.4, 6.19, 10.57], [9.42, 0.4, 4.46], [7.49, 8.24, 7.64], [5.94, 7.59, 1.31], [3.22, 6.08, 7.85]], "Zr": [[10.4, 7.38, 7.75], [5.81, 5.04, 10.15], [8.75, 0.36, 7.52], [6.3, 2.6, 7.93], [2.57, 8.15, 2.58], [1.56, 5.34, 4.93], [2.82, 2.79, 6.8]]}}, "density": {"method": "The volume that VASP's r²SCAN+rVV10 gave after the learned potential's quench.", "known_error": "It was 4% from the measured density (root mean square) in 45 oxide glasses and dense films.", "g_per_cm3": 4.81}, "thermal_conductivity": {"method": "Calculated by the harmonic theory of Allen and Feldman, in r²SCAN+rVV10 without spin, by our plane-wave PAW DFT code. That relaxed the cell's atoms again at its volume, to 0.003 eV/Å, and found its force constants by perturbation theory, at 500 eV and Γ. They were interpolated to 4×4×4 wavevectors, with the long-ranged forces of the Born charges. A mode's diffusivity sums its couplings to the others by the heat flux, and we gave that sum's delta function a Gaussian's standard deviation of 1.3 meV, which is four spacings of the lower half of the modes. The modes have Bose–Einstein statistics, and the structure is frozen at every temperature. Anharmonicity, the long free paths of sound waves, any electrons' heat and a film's interfaces are left out.", "known_error": "It usually reads low, and it failed its check on films. For about 55 bulk oxide glasses at room temperature, it gave a median 0.8 of the measured value, and 0.65 to 1.1 for eight in ten. About a quarter of those were measured as diffusivities, which we multiplied by our own heat capacities. For 19 oxide and nitride films the median was 0.8 too, but that range was 0.5 to 1.6, and it predicted the changes between one laboratory's films no better than assuming none. In–Zn and In–Ga–Zn oxides read 0.45 to 0.75, and no oxide of Hf or Zr could be checked. Other temperatures are nearly unchecked, and the cold values can be much lower still, as Si₃N₄'s was at 100 K.", "at_300_k_w_per_m_k": 0.904, "along_x_y_and_z_at_300_k_w_per_m_k": [0.814, 0.968, 0.928], "by_temperature_w_per_m_k": {"100 K": 0.399, "150 K": 0.583, "200 K": 0.723, "250 K": 0.827, "300 K": 0.904, "400 K": 1.0, "500 K": 1.06, "600 K": 1.1}}, "dielectric_response": {"method": "Perturbation theory in r²SCAN+rVV10 by our DFT code, on a shifted 2×2×2 mesh, with the ions' part from the harmonic modes at Γ. One soft mode can dominate that part in a cell.", "known_error": "These weren't themselves checked against measurements. In 356 oxide cells both constants were a median 2% above those of a method in VASP, whose static constant erred by about 25% against measured oxides. That one was 1.6 to 1.8 times too high for five of nine films with much La or Zr, and only 0.4 to 0.6 of the four highest measured constants, those of Nb₂O₅, SrTa₂O₆, LaLuO₃ and a bismuth borate.", "electronic_dielectric_constant": 3.37, "static_dielectric_constant": 11.6, "mean_born_charges_e": {"Al": 2.85, "Hf": 4.6, "O": -2.06, "Si": 3.4, "Zr": 4.82}}, "run_times": ["r²SCAN+rVV10 relaxation, perturbation theory with a field and Allen–Feldman sums in our DFT code (102 atoms): 512 s on 16 vCPUs (AMD EPYC)."]}